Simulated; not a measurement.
{"formula": "Cs2TaF7", "space_group": "C2/c", "property": "refractive index and optical absorption", "method": {"name": "r²SCAN by independent particles, moved to HSE06's gap, without excitons, local fields, phonons or spin–orbit coupling", "program": "dft", "known_error": "In our tests on 54 crystals with direct gaps over 1.2 eV, it missed the refractive index measured below the gap by 3% on average, while Abbe numbers were about a quarter too high, and absorption near the edge was often only half the measured."}, "notes": ["The onsets share the error of HSE06's gap. We have no test on such crystals, and in our tests on other compounds of early transition metals HSE06 was usually wider than the measured gap, mostly an edge of absorption, by 0.4 to 1.0 eV.", "Coordinates of k are in the reciprocal axes of the conventional cell.", "The remaining notes are on the crystal's structure and ground state.", "The gap of a halide in r²SCAN is typically 25 to 35% too narrow, by our tests."], "caution": "Some of these results are doubtful; see the notes after them.", "structure": {"cell": {"a": 15.073, "b": 6.995, "c": 9.559, "beta": 131.72}, "sites": [["Cs", "8f", 0.1713, 0.0267, 0.2422], ["Ta", "4e", 0, 0.5568, 0.25], ["F", "4e", 0, 0.8455, 0.25], ["F", "8f", 0.0709, 0.3737, 1.0029], ["F", "8f", 0.0981, 0.3308, 0.3974], ["F", "8f", 0.1491, 0.3881, 0.81]], "relaxed_in": "r²SCAN", "starting_structure": "a calculated one from the Alexandria database"}, "values": {"refractive_index_at_long_wavelengths": 1.52, "electronic_permittivity": 2.3, "refractive_index_at_589_nm": 1.53, "refractive_index_at_589_nm_by_polarisation": {"at 18° from c": 1.51, "along b": 1.53, "at 60° from a": 1.54}, "birefringence_at_long_wavelengths": 0.026, "birefringence_at_589_nm": 0.027, "abbe_number": 80, "onset_of_direct_absorption_at_1_per_μm_eV": 8.01, "onset_above_band_gap_eV": 0.28, "onset_of_direct_absorption_at_10_per_μm_eV": 8.56, "direct_absorption_at_589_nm_per_μm": 0, "efficiency_of_an_ideal_solar_cell_0.5_μm_thick_by_direct_absorption_percent": 0.0}, "ground_state": {"method": "r²SCAN", "program": "dft", "energy_above_hull_meV_per_atom": 27, "magnetic_order": "none"}, "notes_on_the_results": {"notes": ["Every transition is moved up by 1.56 eV, which makes the least direct gap 7.73 eV, as in HSE06. That is also its band gap.", "The transition across r²SCAN's least direct gap, at a point near k = (0.05, 0.49, 0.01), is forbidden or nearly so: its Kane energy 2|p|²/m is under 0.01 eV. The first transition at that point whose mean Kane energy is 1 eV or more lies 1.27 eV higher.", "Some polarisation reaches 1 per μm at 7.78 eV, and each has done so by 8.04 eV. But they don't all reach it at once until 8.22 eV.", "Up to 15 eV, the mean ε₂, smoothed by 0.1 eV, has 5 peaks, of which the lowest in energy and the most prominent are 2.2 at 9.3 eV, 3.3 at 12.0 eV, 2.6 at 13.3 eV and 2.2 at 14.4 eV.", "Spin–orbit coupling, which is left out, narrows the least direct gap by 0.05 eV, and may move the onsets by as much.", "The remaining notes are on the crystal's structure and ground state.", "The crystal's relaxation moved far from the starting structure.", "The crystal lies 27 meV per atom above another structure of this formula, one built by analogy with a form of K₂TaF₇, in space group Pnma."]}, "run_times": {"this_property": ["HSE06 single point with band energies (20 atoms, 18 k-points, bands at 7 k-points): 19 s on 16 vCPUs (AMD EPYC).", "r²SCAN single point with independent-particle optics (20 atoms, 45 k-points, 170 bands, k·p interpolation between the k-points): 47 s on 4 vCPUs (AMD EPYC).", "r²SCAN single point with independent-particle optics (20 atoms, 45 k-points, 1 k-point for the optics, 59 empty bands): 17 s on 4 vCPUs (AMD EPYC).", "Together these used 9.3 vCPU-minutes."]}}